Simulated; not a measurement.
{"formula": "CsBi2", "space_group": "Fd-3m", "property": "relaxed structure and ground state", "method": {"name": "B3LYP", "program": "dft", "in_general": "The crystal is relaxed with density functional theory in a plane-wave PAW code, using B3LYP, a hybrid functional that was fitted to molecules, with a fifth of exact exchange, with spin. DFT starts from a learned potential's guess (PET-MAD or PET-OMat) where that lies near the starting structure, and from the starting structure too where the guess goes far. A few collinear magnetic orders are tried wherever a moment survives, and the relaxation keeps the starting symmetry unless such an order lowers it. All this is at 0 K, for perfectly ordered crystals, without zero-point energy, spin–orbit coupling, a Hubbard U or long-range dispersion forces. Here r²SCAN relaxes each crystal first and searches its magnetic orders. B3LYP then relaxes it again on a coarser k-mesh, and its energy is corrected to a finer mesh by the change that r²SCAN shows between the two. In HSE06, where we tested it, that leaves an error of about 2 meV per atom in an insulator, and up to 20 in a metal. Where both functionals give a crystal no moments and a gap of over 0.15 eV, and r²SCAN shows that the coarser mesh displaces its structure, that is corrected in the same way."}, "caution": "Some of these results are doubtful; see the notes after them.", "structure": {"origin_choice": 2, "cell": {"a": 10.012}, "sites": [["Cs", "8a", 0.125, 0.125, 0.125], ["Bi", "16d", 0.5, 0.5, 0.5]], "relaxed_in": "B3LYP", "starting_structure": "a calculated one from the Materials Project", "before_relaxation": {"space_group": "Fd-3m", "origin_choice": 2, "cell": {"a": 9.759}, "sites": [["Cs", "8a", 0.125, 0.125, 0.125], ["Bi", "16d", 0.5, 0.5, 0.5]]}}, "values": {"volume_Å3_per_atom": 41.81, "density_g_per_cm3": 7.29, "formation_energy_eV_per_atom": -0.259, "band_gap_eV": 0.0, "magnetic_order": "none"}, "notes_on_the_results": {"notes": ["Relaxed CsBi₂: space group Fd-3m, 6 atoms in the primitive cell, 41.81 Å³ per atom, 7.29 g/cm³", "Neighbours: Cs has 12 Bi at 4.15 Å and 4 Cs at 4.34 Å. Bi has 6 Bi at 3.54 Å and 6 Cs at 4.15 Å.", "Formation energy: −0.259 eV per atom, from bcc Cs (space group Im-3m) and rhombohedral Bi (space group R-3m).", "Magnetism: no moments. No lower state with moments came from a search in r²SCAN.", "B3LYP began from r²SCAN's result, and ran on a coarser k-mesh. Its energy is corrected to a finer mesh by the change that r²SCAN shows between the two, which in a metal leaves it uncertain by 5 to 20 meV per atom. That finer k-mesh (8×8×8) was chosen by PBEsol single points, as the coarsest of those tried that came within 3 meV per atom and 0.03 GPa of a run with 24,389 points. A metal's energy can swing from one mesh to the next, so the next finer ones needn't come as near.", "The structure isn't corrected for B3LYP's coarser mesh, on which r²SCAN's pressure is 0.2 GPa too high, so its volume is probably too large, by roughly 1%.", "r²SCAN had relaxed the crystal to 38.85 Å³ per atom.", "Band gap (B3LYP): none, so it is a metal."], "on_the_method": {"caveats": ["The structure isn't corrected for B3LYP's coarser mesh, on which r²SCAN's pressure is 0.2 GPa too high, so its volume is probably too large, by roughly 1%."]}}, "run_times": {"this_calculation": ["r²SCAN single point, 10 runs: from 4 s (6 atoms, 5×5×5 k-mesh, spin-polarised, light settings) to 20 s (12 atoms, 108 k-points, spin-polarised, light settings) on 4 vCPUs, summing to 86 s.", "r²SCAN relaxation, 3 runs (6 atoms): from 9 s (6×6×6 k-mesh, spin-polarised, 3 steps) to 21 s (8×8×8 k-mesh, 4 steps) on 4 vCPUs, summing to 40 s.", "PBEsol single point, 10 runs (6 atoms): from 8 s (7×7×7 k-mesh) to 5.8 min (29×29×29 k-mesh) on 4 vCPUs (Intel Xeon), summing to 9.3 min.", "B3LYP relaxation (6 atoms, 4×4×4 k-mesh, 5 steps): 2.5 min on 16 vCPUs (Intel Xeon).", "Together these used 85 vCPU-minutes."]}}